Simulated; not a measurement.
{"formula": "RbKRu2S4", "space_group": "C2", "property": "magnetic ground state among collinear orders", "method": {"name": "r²SCAN+rVV10", "program": "dft", "known_error": "On insulators without a U in our tests, it told rightly whether a magnet has a net moment or is an antiferromagnet in 124 of 135, missed measured ordered moments by 0.4 μB on average, and gave an order to 9 of 22 that really have none. Its competing phases and elements may have used any of our builds. Put on one zero, their energies agreed within 0.13 meV per atom in nine of ten, but about one magnetic run in fifty ended in another state."}, "notes": ["The moments are spins alone, and a site's is that within a sphere whose radius is about 0.4 of its atom's shortest bond.", "A label such as Ru1 counts that element's sites, in the structure's order."], "caution": "Some of these results are doubtful; see the notes after them.", "values": {"magnetic_order": "ferrimagnetic", "kind_of_order_is_decided_in_this_method": true, "net_moment_μB_per_formula_unit": 0.0, "site_moments_μB": {"Ru1": 0.68, "Ru2": -0.68}, "list_of_orders": [{"order": "the ground state's order (spins opposed in all of the Ru1–Ru2 pairs at 2.71 Å, none of the Ru1–Ru1 pairs at 5.42 Å, none of the Ru2–Ru2 pairs at 5.42 Å, all of the Ru1–Ru2 pairs at 6.49 Å and all at 6.61 Å)", "energy_meV_per_magnetic_atom": 0}, {"order": "spins opposed in all of the Ru1–Ru2 pairs at 2.71 Å, none of the Ru1–Ru1 pairs at 5.42 Å, none of the Ru2–Ru2 pairs at 5.42 Å, all of the Ru1–Ru2 pairs at 6.49 Å and none at 6.61 Å", "energy_meV_per_magnetic_atom": 4.5}, {"order": "spins opposed in all of the Ru1–Ru2 pairs at 2.71 Å, none of the Ru1–Ru1 pairs at 5.42 Å, none of the Ru2–Ru2 pairs at 5.42 Å, none of the Ru1–Ru2 pairs at 6.49 Å and half at 6.61 Å", "energy_meV_per_magnetic_atom": 7.8}]}, "structure": {"cell": {"a": 7.046, "b": 11.201, "c": 5.419, "beta": 112.95}, "sites": [["Rb", "2a", 0, 0, 0], ["K", "2b", 0, 0.2837, 0.5], ["Ru", "2a", 0, 0.6433, 0], ["Ru", "2b", 0, 0.6435, 0.5], ["S", "4c", 0.1973, 0.5304, 0.3513], ["S", "4c", 0.201, 0.7549, 0.8529]], "relaxed_in": "r²SCAN+rVV10", "starting_structure": "a calculated one from the Open Quantum Materials Database"}, "ground_state": {"method": "r²SCAN+rVV10", "program": "dft", "energy_above_hull_meV_per_atom": 122}, "notes_on_the_results": {"notes": ["By their coarse meshes of k-points, the list's energies can be several meV off.", "Its opposed Ru moments are equal, as in an antiferromagnet, and it counts as ferrimagnetic only because no symmetry relates their sites. Spins are opposed in all of the Ru1–Ru2 pairs at 2.71 Å.", "This is the lowest state found from 12 collinear starts. The list's distances and energies, per Ru, are from rougher runs with fewer k-points, on the structure relaxed from parallel spins. Some spins of a parallel start turned over by themselves, so there is no relaxed parallel state to compare with. The list leaves out further states, from +13.4 up.", "Calculated moments can open a gap as narrow as this crystal's in one that is really a metal, as r²SCAN's do in TaSe₂, though a real gap may also be wider.", "The ground state leaves out spin–orbit coupling, which is strong on Ru, and can change or remove the moments, and with them the order and any gap."]}}